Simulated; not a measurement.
{"formula": "Ba2Ag5In5", "space_group": "Amm2", "property": "plasma frequency and Fermi velocity", "method": {"name": "r²SCAN", "program": "The DFT code and BoltzTraP2 26.3.1", "known_error": "In our tests on 28 metals, its plasma frequencies missed the measured ones by 13% in the median and were mostly too high, most of all in the magnets Fe and FeSn, at 1.7 and 2.6 times the measured."}, "notes": ["BoltzTraP2 interpolated the bands from 791 irreducible k-points. The sums over the Fermi surface are at 300 K, without spin–orbit coupling. The plasma frequency is Drude's, unscreened. All electrons are taken to have one mean free path λ, which isn't calculated. Correlations that make electrons heavier are left out."], "structure": {"cell": {"a": 6.008, "b": 11.24, "c": 9.304}, "sites": [["Ba", "2a", 0, 0, 0], ["Ba", "2b", 0.5, 0, 0.3747], ["Ag", "2a", 0, 0, 0.6182], ["Ag", "4d", 0, 0.1847, 0.4108], ["Ag", "4e", 0.5, 0.1894, 0.9591], ["In", "2b", 0.5, 0, 0.7699], ["In", "8f", 0.2459, 0.2186, 0.682]], "relaxed_in": "r²SCAN", "starting_structure": "a calculated one, made by putting other elements into a structure from the Materials Project or the Crystallography Open Database and relaxing it with the learned potential PET-OMat"}, "values": {"plasma_frequency_eV": 3.03, "rms_fermi_velocity_1e5_m_per_s": 4.86, "resistivity_times_mean_free_path_1e-16_ohm_m2": 28.2, "lowest_plasma_frequency_eV": 2.76, "highest_plasma_frequency_eV": 3.37, "resistivity_times_mean_free_path_along_best_axis_1e-16_ohm_m2": 24.9, "resistivity_times_mean_free_path_along_worst_axis_1e-16_ohm_m2": 32.1}, "ground_state": {"method": "r²SCAN", "program": "dft", "energy_above_hull_meV_per_atom": 64, "magnetic_order": "none"}, "notes_on_the_results": {"notes": ["The plasma frequency is 3.37 eV along a, 2.93 along b and 2.76 along c, with a root mean square of 3.03. On their own k-mesh, these sums have 0.39 states per eV and atom at the Fermi level.", "The resistivity times λ is 24.9 × 10⁻¹⁶ Ω m² along a, 28.4 along b and 32.1 along c, with a harmonic mean of 28.2."]}, "run_times": {"this_property": ["r²SCAN single point with band energies, 7 runs (12 atoms, 180 k-points): from 16 s (bands at 48 k-points) to 64 s (bands at 791 k-points) on 16 vCPUs (AMD EPYC), summing to 4.4 min.", "BoltzTraP2, band interpolation and Boltzmann transport, 4 runs (12 atoms, 5 bands): from 3 s (48 irreducible k-points) to 6 s (791 irreducible k-points) on 4 vCPUs (Intel Xeon), summing to 15 s.", "Together these used 71 vCPU-minutes."]}}